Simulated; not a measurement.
{"formula": "LiCdInO3", "space_group": "P2_1/m", "property": "band gap", "method": {"name": "HSE06, without phonons or spin–orbit coupling, but for the values that name the coupling", "program": "dft", "known_error": "In our tests on 31 oxides and halides of Zn, Cd, Ga, In, Ge, Sn or Sb, HSE06's gap was nearly always narrower than the measured one, by 0.55 eV on average."}, "notes": ["Coordinates of k are in the reciprocal axes of the conventional cell."], "values": {"band_gap_eV": 2.52, "gap_type": "indirect", "valence_top_at": "zone-boundary point k = (0, 0, 0.5)", "conduction_bottom_at": "Γ", "least_direct_gap_eV": 2.57, "least_direct_gap_at": "Γ", "band_gap_with_spin_orbit_eV": 2.52}, "structure": {"cell": {"a": 5.904, "b": 3.181, "c": 7.692, "beta": 94.58}, "sites": [["Li", "2e", 0.2059, 0.25, 0.0201], ["Cd", "2e", 0.5859, 0.25, 0.2951], ["In", "2e", 0.9183, 0.25, 0.6755], ["O", "2e", 0.2175, 0.25, 0.5095], ["O", "2e", 0.6344, 0.25, 0.8256], ["O", "2e", 0.9207, 0.25, 0.168]], "relaxed_in": "r²SCAN", "starting_structure": "a calculated one from the Alexandria database"}, "ground_state": {"method": "r²SCAN", "program": "dft", "energy_above_hull_meV_per_atom": 52, "band_gap_eV": 1.64, "magnetic_order": "none"}, "notes_on_the_results": {"notes": ["Spin–orbit coupling doesn't change the gap in r²SCAN on this structure, and so is taken not to change HSE06's."]}, "run_times": {"this_property": ["HSE06 single point with band energies (12 atoms, 72 k-points, bands at 5 k-points): 16 s on 16 vCPUs (Intel Xeon).", "r²SCAN+SOC single point with band energies (12 atoms, 60 k-points, with a search for the band edges over many further k-points): 15 s on 16 vCPUs (Intel Xeon).", "Together these used 8.3 vCPU-minutes.", "Of these, the runs added for a study of the band edges with spin–orbit coupling (methods run: r²SCAN+SOC) used 4.0 vCPU-minutes.", "A calculation may also rest on runs that weren't added for it."]}}